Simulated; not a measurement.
{"film": "amorphous In–Ga–Zn oxide (In:Ga:Zn = 1:3:2)", "defect": "one added H", "method": "Plane-wave PAW DFT in VASP 6.6.1, with the potentials In_d, Ga_d_GW, Zn, O and H, at 450 eV, in a periodic amorphous cell of about 72 metal atoms, made self-consistent at the one k-point (¼, ¼, ¼). Each run begins with a rough one in PBEsol, which in a charged cell gives a BRMIX warning, as it starts from neutral atoms. Every run is a single point at a structure that r²SCAN relaxed in our DFT code, in a cell that a learned potential had quenched. A defect's structure is a minimum from a search about one site. It needn't be the lowest there, nor its charge the stable one. The cell has one defect for about 100 O, and a uniform background cancels any charge. Its O are matched to the perfect film's by the least movement, which also names any vacant site, and a distance from the defect is from the nearest of that site and its H. r²SCAN and LAK are meta-GGAs, and HSE06 is a screened hybrid. A shift is a core electron's binding energy, as XPS sees it, less its element's mean in the perfect cell. An initial-state shift has no hole, and is that of the depth of r²SCAN's 1s level, for the metals too. A shift with the hole comes from the cost in total energy of taking an electron from one atom's O 1s, In 3d, Ga 2p or Zn 2p shell and out of the cell, while the valence electrons relax, without spin, and the atoms and the other core electrons are held. That cost less the 1s level's depth is set against its mean over eight O, or two atoms of that metal, drawn at random from the perfect cell, and the difference is added to the initial-state shift. A defect's cell is aligned with the perfect one on the levels of the half of the atoms that lie furthest from the defect. The atoms described are any hydroxyl's O, the nearest metal to any H on metal and, where electrons are trapped, the nearby metal or pair of metals whose spheres gain most s electrons in r²SCAN. Beside an H, those must also match the metals that hold the electrons in our DFT code. If that leaves no O or no metal, the most changed one is added, which is that within 4 Å whose 1s level the defect moves most, up or down. In, Ga and Zn count as bonded to O within 2.65, 2.35 and 2.5 Å, and to H within 2.45, 2.2 and 2.25, and H to O within 1.3.", "film's_making": "The film is modelled by 8 cubic, periodic and stoichiometric cells of 168 atoms, with no surface and no hydrogen of their own. A learned potential cooled each from a melt, at 10 K/ps from 1,900 to 700 K, at no pressure. r²SCAN relaxed the cells to zero pressure, though a cube keeps a shear stress of about 1 GPa, and aged them: it put a vacancy (neutral, and +2) or a proton at each O, or a hydride beside each metal atom, relaxed, undid that and relaxed again, and kept any form that was over 0.04 eV lower with no O–O or metal–metal bond. A wider search can still find lower ones. A sputtered or ALD film isn't made so, and its structure may differ.", "known_errors": "An initial-state shift can have the wrong sign beside a defect: in our first 450 or so defects, r²SCAN's hole added 0.4 to 1.0 eV at a hydroxyl, and took 0.3 to 1.0 eV from a metal with trapped electrons, 0.2 ± 0.1 from a hydride's metal and 0.1 ± 0.2 from an O beside a vacancy. Beside a charged defect that was alone, with no free carriers, the shifts would be roughly 0.2 eV higher for each positive charge and lower for each negative one, which can be 100% of them, and that isn't added. The few drawn atoms leave the zero of the shifts with a hole unsure by about 0.04 eV, or 8% of a shift of 0.5 eV. In five defects' cells, a cutoff of 600 eV or four k-points moved r²SCAN's shifts by at most 0.01 eV, or 2% of their mean size. Between gases, such shifts were within about 5% of those of PySCF with all electrons, though each metal had only two or three gases. No larger cell was tried, and no second code has repeated a film.", "lab_check": "Against hydroxyls' measured O 1s shifts in eight crystalline hydroxides and oxyhydroxides, r²SCAN's were 14% (0.16 eV) off on average, mostly too small, which passes our bar of 25%. LAK's and HSE06's were 12% off. In amorphous InGaZnO₄, ZnGa₂O₄ and ZnAl₂O₄, seven separations of O 1s from a metal's line, less the same in that metal's own oxide, were 92% (0.23 eV) off in r²SCAN, which misses that bar, though the sources themselves scatter by 0.1 to 0.3 eV. The shifts of metal–metal bonds in GaSe and InSe had the right sign and were 33% too small, but are too few for a test. No shift at a vacancy or a hydride was checked.", "series": "XPS shifts: added H atoms in amorphous In–Ga–Zn oxide (In:Ga:Zn = 1:3:2)", "cell": {"name": "cell 4, site 157", "atoms_with_no_defect": "In12 Ga36 Zn24 O96", "side_Å": 12.92, "film's_density_g/cm³": 5.48}, "charge": "+1", "hydrogen_is": "a hydroxyl", "atoms_within_4_Å_of_the_defect_or_described_below,_by_their_numbers_in_this_cell,_xyz_in_Å": "H 168: 0.00 0.00 0.00; O 99: 0.23 0.83 -0.44; Ga 34: 1.36 0.29 -1.86; Zn 63: -0.16 2.13 1.16; O 157: 2.38 -0.94 -0.91; O 81: -0.30 0.89 2.69; O 82: -2.37 -0.80 1.46; O 115: 1.89 -0.93 2.00; O 103: -2.40 -1.30 -1.38; O 165: 0.25 -0.69 -3.00; Ga 45: 3.17 -0.51 0.75; Zn 51: -2.10 2.14 -1.41; O 119: 0.58 -3.28 -0.11; O 76: -1.56 2.96 0.17; Zn 57: 0.88 -2.72 1.80; Ga 27: -1.60 -0.62 -2.92; Ga 29: -3.46 -0.58 -0.02; Ga 13: 1.99 -2.76 -1.15; Ga 47: -2.09 0.44 2.92; Ga 21: 1.35 0.28 3.36; O 118: -2.05 1.15 -3.05; O 75: -3.69 1.13 -0.57; O 111: 2.37 1.52 -2.76", "atoms": [{"line": "O 1s of atom 99", "is": "a hydroxyl's O", "neighbours_(and_how_many_O_each_metal_has)": "Ga at 1.89 Å (4 O), Zn at 2.10 Å (4 O); H at 0.970 Å", "from_the_defect_Å": 0.97, "in_the_perfect_film": "Ga at 1.80 Å (4 O), Zn at 1.96 Å (4 O), Zn at 2.00 Å (4 O)", "moved_from_there_Å": 0.4, "initial-state_shift_in_r²SCAN_eV": 1.07, "of_which_the_change_from_the_perfect_film_eV": 1.54, "shift_with_the_hole_eV": {"r²SCAN": 1.8, "LAK": 1.95, "HSE06": 1.82}}, {"line": "Ga 2p of atom 34", "is": "the most changed metal within 4 Å", "neighbours": "O at 1.83, 1.86, 1.87 and 1.89 Å; nearest metal Ga at 3.09 Å", "from_the_defect_Å": 2.32, "in_the_perfect_film": "O at 1.80, 1.87, 1.87 and 1.89 Å; nearest metal Ga at 3.05 Å", "moved_from_there_Å": 0.17, "initial-state_shift_in_r²SCAN_eV": 0.62, "of_which_the_change_from_the_perfect_film_eV": 0.53, "shift_with_the_hole_eV": {"r²SCAN": 0.71, "LAK": 0.73, "HSE06": 0.77}}], "other_atoms_within_4_Å": {"columns": "the atom (and its neighbours), its distance from the defect in Å, its initial-state shift in r²SCAN, and the change in that from the perfect film, in eV", "rows": ["Zn 63 (4 O) 2.44 0.02 0.14", "O 157 (Ga3) 2.72 0.65 0.07", "O 81 (Ga2Zn) 2.85 0.09 0.09", "O 82 (Ga3) 2.90 0.34 0.11", "O 115 (Ga2Zn) 2.90 0.31 0.04", "O 103 (Ga2Zn) 3.06 0.76 0.13", "O 165 (Ga3) 3.09 0.69 0.13", "Ga 45 (4 O) 3.29 0.18 0.05", "Zn 51 (4 O) 3.31 0.39 0.26", "O 119 (InGaZn) 3.34 -0.16 0.00", "O 76 (Zn3, was GaZn3) 3.35 -0.62 -0.20", "Zn 57 (4 O) 3.38 0.01 -0.04", "Ga 27 (4 O) 3.38 0.52 0.05", "Ga 29 (4 O) 3.51 0.39 0.14", "Ga 13 (4 O) 3.59 -0.09 -0.04", "Ga 47 (4 O) 3.61 -0.04 0.09", "Ga 21 (4 O) 3.63 -0.10 0.00", "O 118 (GaZn3) 3.85 0.62 0.08", "O 75 (Ga2Zn) 3.90 0.19 0.29", "O 111 (Ga2Zn) 3.94 0.42 0.24"]}, "initial-state_shifts_in_r²SCAN_of_the_cell's_95_O_other_than_a_hydroxyl's": {"mean_change_from_the_perfect_film_of_the_11_within_4_Å_eV": 0.09, "greatest_eV": {"here": 0.94, "at_the_same_sites_in_the_perfect_film": 0.98}, "number_over_+0.8_eV": {"here": 1, "at_the_same_sites_in_the_perfect_film": 1}}, "rough_addition_to_the_shifts_beside_the_defect_if_it_were_alone,_with_no_background_or_free_carriers,_as_a_point_charge_in_the_film's_calculated_static_permittivity_eV": 0.23, "mean_seconds_for_one_hole_on_16_vCPUs,_with_the_last_two_starting_from_r²SCAN's_orbitals": {"the start in PBEsol": 256, "r²SCAN": 450, "LAK": 370, "HSE06": 2550}, "run_times": ["r²SCAN ground state, with core levels and field gradients, in VASP, 2 runs (168 to 169 atoms): 605 to 820 s each on 16 vCPUs (AMD EPYC, Intel Xeon).", "single points with a core hole in r²SCAN, then LAK, then HSE06, in VASP, 2 runs (169 atoms): 3,399 to 3,855 s each on 16 vCPUs (AMD EPYC, Intel Xeon).", "LAK ground state, with core levels and field gradients, in VASP (169 atoms): 696 s on 16 vCPUs (AMD EPYC).", "HSE06 ground state, with core levels and field gradients, in VASP (169 atoms): 2,089 s on 16 vCPUs (Intel Xeon)."]}